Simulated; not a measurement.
{"material": "amorphous SiO₂/largely crystalline HfO₂ with an oxide layer of 50% Ba and 50% Bi", "family": "dipole layers between amorphous silica and largely crystalline hafnia", "design": {"dopant": "Ba", "codopant": "Bi", "share": 50}, "added_cations_1e14_per_cm2": {"Ba": 3.63, "Bi": 3.63}, "method": "Learned potentials made this structure. NEP89 quenched the two films, and PET-MAD relaxed them, and then, with every mass set to 25 u, melted the middle of the stack at 5000 K, held it at 3200 K for 4.5 ps, cooled it to 1400 K in 9 ps and then to 100 K, and relaxed it. r²SCAN at 500 eV (PAW, Γ point, dipole correction) then relaxed it for up to 12 steps, towards 0.12 eV/Å. Atoms tagged 0 stayed where the potentials put them, and those tagged 2 moved as one body. The undoped stacks' and crystalline oxides' values were calculated beforehand in the DFT code, with the same PAW files. A threshold shift is the vacuum step of a blank, which is the same stack with a layer of HfO₂, less this stack's.", "check_against_measurements": "This method missed its check: for six elements, differences between mean shifts were 0.32 V off, where 0.25 was allowed and predicting no change gives 0.44. That supports a large change's direction, and not its size. The other quantities are unchecked. No measured shift was compared for Ba. No measured shift was compared for Bi.", "limits": "There is no silicon channel, gate metal or fixed charge, and the layer was put at the interface by hand. The potentials have no explicit long-range electrostatics. PET-MAD's energies favour large dipoles more than r²SCAN's do, so it probably exaggerates differences between layers. The slab's free faces can set its gap. The melt's height is fixed by an assumed volume for each oxide, which the added thickness mostly repeats.", "note": "This is one small glass. Its step scatters from glass to glass by 0.6 to 1.2 V, depending on the layer, so only the mean of many is a prediction. A state's shares are as the DFT code divides it among the atoms, and another division would give other shares.", "zero_of_the_shifts": "The blank only adds HfO₂ to HfO₂, which should shift nothing, yet its vacuum step lies 0.26 ± 0.05 V from that of the stack with no layer, for an unknown cause. So the zero of these shifts is unsure by about that much, and those from the blank were mostly more negative than the measured ones.", "threshold_shift_of_all_cells_V": {"mean": -1.156, "standard_error": 0.077, "cells": 127, "mean_from_the_stack_with_no_layer": -0.893}, "r2SCAN": {"vacuum_step_hafnia_less_silica_eV": -0.486, "slab_gap_eV": 3.393, "highest_filled_state_shares": {"O": 0.8, "Si": 0.02, "Hf": 0.01, "Ba": 0.0, "Bi": 0.16}, "lowest_empty_state_shares": {"O": 0.43, "Si": 0.01, "Hf": 0.05, "Ba": 0.02, "Bi": 0.48}, "threshold_shift_V": -1.41, "largest_force_left_eV_per_angstrom": 0.113, "dopants": {"Ba": {"effective_coordination_number": 6.5, "oxygen_bond_angstrom": 2.755, "share_of_its_oxygens_on_Si": 0.46, "share_of_its_oxygens_on_Hf": 0.54}, "Bi": {"effective_coordination_number": 3.78, "oxygen_bond_angstrom": 2.229, "share_of_its_oxygens_on_Si": 0.46, "share_of_its_oxygens_on_Hf": 0.54}}, "Si_O_Si_bridges": 42, "oxygens_on_one_Si": 12, "O_O_bonds": 0}, "structure_from_the_learned_potentials": {"cell_angstrom": [10.5, 10.5, 30.0], "elements": "O O O O Si Si O Si Si Si Si O O Si O O O O Si O O O Si O O O Si Si O Si Si Si Si O O O O Si O O O Si O Si O O O O Si O O O O O O Si Si O Si O O O O O Si O O O O Si O O Hf O O O O O O O O O O O O O O Hf O Hf O Hf O O Hf O O O O O Hf Hf O Hf O O O O O Hf O Hf Hf Hf O Hf O Hf O Hf O O O O O O Hf Hf Hf O Hf O O O Hf Hf Hf O O O O Hf Hf O Ba Bi O Bi O O O Ba O Ba O O O Bi Ba O Bi O", "tags": "111001101011111101001001001001000101011101111011100000110100111010100101112111121122211222112212121121212222222112221212121211122212112121121112111111111111111111", "positions_angstrom": [[1.15, 4.485, 11.23], [1.36, 3.724, 13.79], [9.987, 2.028, 12.293], [1.158, 9.436, 7.494], [10.282, 9.322, 8.301], [6.072, 6.345, 13.175], [4.629, 1.472, 12.96], [3.871, 9.848, 6.809], [2.044, 3.727, 12.331], [7.702, 5.45, 6.76], [4.35, 0.003, 9.639], [3.798, 6.879, 10.806], [0.208, 6.774, 10.225], [0.518, 6.527, 16.164], [4.491, 6.842, 13.349], [7.978, 9.919, 14.772], [6.388, 6.367, 6.561], [10.208, 5.112, 15.982], [8.786, 3.986, 9.153], [4.925, 8.612, 6.639], [10.274, 4.529, 9.099], [4.45, 1.598, 9.13], [5.206, 7.167, 7.322], [10.267, 8.279, 12.354], [5.641, 7.363, 8.887], [8.546, 9.056, 5.721], [3.369, 6.349, 12.3], [4.771, 2.083, 7.617], [7.656, 3.997, 6.026], [0.914, 5.309, 9.875], [1.164, 9.407, 5.883], [3.706, 4.853, 8.217], [9.131, 0.048, 6.124], [4.87, 4.961, 9.406], [3.899, 6.18, 7.281], [9.913, 5.794, 12.975], [9.299, 10.493, 7.753], [8.523, 2.021, 11.622], [8.271, 8.506, 10.601], [6.332, 4.914, 13.803], [9.624, 7.906, 7.84], [9.906, 8.143, 10.768], [3.407, 4.695, 12.362], [7.25, 9.8, 10.887], [5.899, 9.962, 9.909], [0.422, 7.996, 5.474], [2.415, 0.074, 13.457], [6.197, 6.206, 11.438], [5.213, 6.429, 10.146], [3.931, 3.467, 7.385], [6.352, 2.299, 7.485], [4.395, 0.877, 6.574], [0.125, 0.099, 5.417], [2.744, 9.601, 5.624], [8.121, 0.679, 10.752], [3.262, 0.921, 12.355], [9.46, 7.758, 6.204], [1.913, 6.887, 12.542], [7.792, 2.586, 6.831], [8.871, 6.288, 5.984], [8.282, 3.352, 10.554], [6.679, 9.678, 12.386], [1.889, 6.125, 16.987], [8.246, 1.367, 5.841], [6.745, 9.23, 13.953], [8.867, 2.793, 8.042], [3.511, 10.495, 11.004], [2.251, 5.004, 8.916], [7.91, 5.144, 8.366], [0.422, 6.992, 13.175], [3.472, 9.816, 8.396], [0.062, 9.339, 9.879], [3.391, 10.174, 15.291], [10.067, 1.989, 15.321], [1.469, 9.53, 24.58], [6.784, 3.416, 17.4], [3.579, 4.494, 18.44], [0.153, 2.069, 20.182], [5.628, 8.754, 19.918], [6.712, 6.032, 24.583], [1.96, 0.228, 18.548], [0.976, 4.273, 19.02], [1.784, 7.78, 22.763], [9.527, 9.535, 24.531], [9.523, 6.039, 24.538], [9.49, 10.452, 18.301], [0.217, 6.18, 20.435], [5.564, 0.782, 24.152], [4.314, 4.289, 22.57], [8.156, 6.035, 23.061], [8.212, 9.485, 21.011], [6.605, 6.958, 19.823], [4.314, 0.782, 22.565], [7.039, 4.284, 22.767], [9.633, 7.906, 20.492], [7.038, 0.783, 22.767], [2.955, 5.708, 20.89], [4.27, 6.042, 24.528], [5.941, 4.91, 19.987], [8.627, 4.433, 18.955], [5.568, 4.284, 24.155], [5.405, 0.347, 20.489], [7.038, 7.784, 22.77], [4.081, 4.088, 20.392], [1.787, 0.782, 22.763], [9.566, 0.783, 22.577], [9.526, 2.533, 24.532], [6.713, 9.534, 24.583], [1.784, 4.286, 22.758], [2.902, 9.531, 23.047], [4.271, 9.534, 24.52], [1.71, 0.773, 20.438], [0.566, 9.444, 17.651], [0.321, 0.782, 24.158], [9.565, 4.286, 22.578], [5.563, 7.783, 24.156], [3.513, 8.903, 16.878], [0.322, 4.282, 24.159], [2.488, 2.272, 11.791], [0.319, 7.78, 24.161], [3.207, 9.864, 20.852], [1.468, 6.028, 24.581], [3.89, 7.032, 18.822], [1.468, 2.535, 24.574], [8.146, 6.32, 21.007], [2.812, 2.484, 20.913], [6.954, 3.13, 19.422], [2.904, 6.033, 23.05], [8.154, 9.534, 23.059], [4.271, 2.534, 24.519], [10.037, 4.151, 20.359], [6.712, 2.533, 24.579], [0.219, 9.824, 20.595], [7.172, 0.958, 19.428], [8.156, 2.533, 23.058], [3.522, 9.054, 18.88], [2.903, 2.535, 23.045], [5.366, 2.431, 20.449], [8.361, 2.682, 20.883], [9.566, 7.78, 22.577], [1.513, 8.132, 18.986], [1.901, 6.076, 19.196], [9.089, 0.662, 20.251], [4.313, 7.782, 22.567], [6.052, 2.237, 14.93], [10.276, 0.279, 14.207], [1.192, 10.161, 15.877], [9.714, 3.835, 13.951], [6.906, 7.576, 13.846], [0.785, 7.271, 14.73], [8.287, 7.759, 19.003], [7.124, 9.568, 17.427], [6.349, 6.536, 17.791], [5.553, 3.268, 11.43], [3.722, 1.404, 15.917], [4.631, 0.285, 18.762], [5.382, 9.659, 14.767], [4.26, 6.038, 17.055], [1.65, 2.765, 16.86], [7.46, 2.297, 12.778], [7.966, 5.19, 17.057], [10.229, 7.682, 16.996]]}, "structure_after_r2SCAN": {"cell_angstrom": [10.5, 10.5, 30.0], "elements": "O O O O Si Si O Si Si Si Si O O Si O O O O Si O O O Si O O O Si Si O Si Si Si Si O O O O Si O O O Si O Si O O O O Si O O O O O O Si Si O Si O O O O O Si O O O O Si O O Hf O O O O O O O O O O O O O O Hf O Hf O Hf O O Hf O O O O O Hf Hf O Hf O O O O O Hf O Hf Hf Hf O Hf O Hf O Hf O O O O O O Hf Hf Hf O Hf O O O Hf Hf Hf O O O O Hf Hf O Ba Bi O Bi O O O Ba O Ba O O O Bi Ba O Bi O", "tags": "111001101011111101001001001001000101011101111011100000110100111010100101112111121122211222112212121121212222222112221212121211122212112121121112111111111111111111", "positions_angstrom": [[1.138, 4.492, 11.198], [1.325, 3.697, 13.736], [9.983, 1.937, 12.184], [1.158, 9.436, 7.494], [10.282, 9.322, 8.301], [6.062, 6.328, 13.142], [4.562, 1.496, 12.895], [3.871, 9.848, 6.809], [2.022, 3.71, 12.288], [7.702, 5.45, 6.76], [4.352, 0.003, 9.615], [3.773, 6.867, 10.793], [0.22, 6.781, 10.169], [0.284, 6.488, 16.033], [4.477, 6.805, 13.328], [7.839, 9.966, 14.63], [6.388, 6.367, 6.561], [10.001, 5.08, 15.783], [8.786, 3.986, 9.153], [4.925, 8.612, 6.639], [10.271, 4.524, 9.077], [4.45, 1.598, 9.13], [5.206, 7.167, 7.322], [10.205, 8.258, 12.28], [5.641, 7.363, 8.887], [8.546, 9.056, 5.721], [3.339, 6.336, 12.286], [4.771, 2.083, 7.617], [7.656, 3.997, 6.026], [0.908, 5.309, 9.846], [1.164, 9.407, 5.883], [3.706, 4.853, 8.217], [9.131, 0.048, 6.124], [4.87, 4.959, 9.398], [3.899, 6.18, 7.281], [9.879, 5.748, 12.831], [9.299, 10.493, 7.753], [8.513, 1.957, 11.545], [8.256, 8.474, 10.473], [6.364, 4.911, 13.775], [9.624, 7.906, 7.84], [9.881, 8.125, 10.697], [3.378, 4.684, 12.342], [7.238, 9.766, 10.758], [5.896, 9.948, 9.794], [0.422, 7.996, 5.474], [2.324, 0.059, 13.343], [6.185, 6.21, 11.417], [5.192, 6.427, 10.137], [3.931, 3.467, 7.385], [6.352, 2.299, 7.485], [4.395, 0.877, 6.574], [0.125, 0.099, 5.417], [2.744, 9.601, 5.624], [8.107, 0.642, 10.645], [3.209, 0.922, 12.287], [9.46, 7.758, 6.204], [1.892, 6.89, 12.568], [7.792, 2.586, 6.831], [8.871, 6.288, 5.984], [8.274, 3.338, 10.54], [6.624, 9.609, 12.233], [1.675, 6.071, 16.795], [8.246, 1.367, 5.841], [6.656, 9.21, 13.808], [8.867, 2.793, 8.042], [3.515, 10.468, 10.973], [2.251, 5.004, 8.916], [7.91, 5.144, 8.366], [0.346, 6.966, 13.085], [3.472, 9.816, 8.396], [0.068, 9.346, 9.872], [3.246, 10.043, 15.175], [10.01, 1.937, 15.19], [1.18, 9.438, 24.303], [6.466, 3.334, 17.134], [3.297, 4.371, 18.178], [-0.129, 1.975, 19.916], [5.32, 8.669, 19.661], [6.422, 5.939, 24.306], [1.729, 0.193, 18.295], [0.697, 4.196, 18.779], [1.494, 7.687, 22.486], [9.238, 9.442, 24.254], [9.234, 5.947, 24.261], [9.167, 10.459, 17.976], [-0.093, 6.131, 20.117], [5.275, 0.69, 23.875], [4.025, 4.197, 22.293], [7.867, 5.943, 22.784], [7.904, 9.436, 20.734], [6.242, 6.841, 19.532], [4.024, 0.69, 22.288], [6.75, 4.192, 22.49], [9.242, 7.793, 20.22], [6.749, 0.691, 22.49], [2.666, 5.603, 20.641], [3.98, 5.95, 24.251], [5.648, 4.814, 19.71], [8.334, 4.351, 18.658], [5.278, 4.191, 23.878], [5.138, 0.307, 20.272], [6.748, 7.691, 22.493], [3.8, 3.988, 20.127], [1.498, 0.69, 22.486], [9.277, 0.691, 22.3], [9.236, 2.441, 24.255], [6.423, 9.441, 24.306], [1.495, 4.194, 22.481], [2.612, 9.439, 22.77], [3.981, 9.442, 24.243], [1.43, 0.685, 20.181], [0.298, 9.41, 17.537], [0.032, 0.689, 23.881], [9.276, 4.194, 22.301], [5.274, 7.69, 23.879], [3.606, 8.711, 16.676], [0.033, 4.19, 23.882], [2.444, 2.268, 11.704], [0.03, 7.688, 23.884], [2.895, 9.758, 20.613], [1.179, 5.936, 24.304], [3.743, 6.865, 18.643], [1.179, 2.443, 24.297], [7.811, 6.226, 20.719], [2.536, 2.38, 20.627], [6.672, 3.055, 19.148], [2.615, 5.941, 22.773], [7.865, 9.441, 22.782], [3.982, 2.442, 24.242], [9.733, 4.082, 20.075], [6.423, 2.441, 24.302], [-0.1, 9.68, 20.137], [6.877, 0.905, 19.139], [7.867, 2.441, 22.781], [3.353, 8.916, 18.686], [2.614, 2.442, 22.768], [5.11, 2.366, 20.241], [8.077, 2.609, 20.602], [9.277, 7.688, 22.3], [1.428, 8.068, 18.692], [1.637, 6.0, 18.963], [8.788, 0.595, 19.934], [4.024, 7.69, 22.29], [6.032, 1.931, 14.875], [10.189, 0.237, 14.063], [1.063, 10.01, 15.758], [9.667, 3.802, 13.846], [6.892, 7.57, 13.786], [0.57, 7.297, 14.648], [7.907, 7.7, 18.741], [6.785, 9.466, 17.205], [6.102, 6.413, 17.488], [5.566, 3.291, 11.454], [3.627, 1.237, 15.821], [4.342, 0.24, 18.574], [5.26, 9.622, 14.552], [3.994, 5.961, 16.794], [1.559, 2.639, 16.76], [7.453, 2.199, 12.709], [7.652, 5.083, 16.726], [9.991, 7.588, 16.925]]}, "run_times": ["melt and quench of 2 cells with the learned potential PET-MAD, 64 runs (162 atoms): 2,281 to 5,493 s each on 4 vCPUs (AMD EPYC, Intel Xeon).", "r²SCAN relaxation, 128 runs (162 atoms): 98 to 1,058 s each on 16 vCPUs (AMD EPYC, Intel Xeon).", "HSE06 single point, 4 runs (162 atoms): 398 to 1,083 s each on 16 vCPUs (AMD EPYC, Intel Xeon)."]}